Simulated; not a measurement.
{"formula": "GaP", "space_group": "P4_2/mnm", "property": "phonon spectrum", "method": {"name": "harmonic phonons by finite displacements in r²SCAN", "program": "The DFT code for the forces and phonopy 4.13 for the interpolation, with our own scripts for the force constants and sums", "known_error": "In our tests of r²SCAN on insulators without moments, the highest optical frequency at Γ, without any longitudinal shift, was typically 1.3% from the measured one (91 crystals) and the entropy at 298 K 1.2% (62), with nine in ten within about 6 and 4%, but one soft polar mode was 30% too low."}, "notes": ["The force constants are from frozen waves at 7 distinct wavevectors, on a superlattice that is at least 15 Å across.", "The LO–TO splitting is from Born charges and ε∞ found by perturbation theory with r²SCAN.", "The optical frequencies at Γ are without the shift of the longitudinal modes.", "The sums over the modes are given whether or not the crystal survives to each temperature, and leave out anharmonicity and thermal expansion.", "An instability between the calculated wavevectors could be missed, as could a weak one to a uniform strain.", "The Debye temperature is that of a Debye spectrum with the same mean frequency, and can lie far from the usual one, which rests on the sound waves.", "The dispersion's lines are in the reciprocal axes of the conventional cell, and run from Γ up to the wave that doubles the primitive cell. A point with * is interpolated, which is least sure for the lowest branches, and can make a real mode imaginary. At ζ = 0 the longitudinal modes have their shift for that direction.", "The remaining notes are on the crystal's structure and ground state.", "The gap in r²SCAN is typically 20 to 30% too narrow, by our tests."], "values": {"has_imaginary_modes": false, "highest_frequency_cm-1": 414, "optical_frequencies_at_gamma_cm-1": [32, 76, 76, 110, 125, 145, 202, 202, 246, 277, 313, 313, 335, 364, 364, 366, 366, 369, 384, 388, 399], "highest_longitudinal_frequency_at_gamma_cm-1": 414, "frequencies_at_zone_boundary_cm-1": {"X": [64, 64, 68, 68, 102, 102, 116, 116, 140, 140, 219, 219, 304, 304, 330, 330, 362, 362, 375, 375, 377, 377, 398, 398], "A": [78, 78, 83, 83, 105, 105, 118, 118, 240, 240, 243, 243, 305, 305, 307, 307, 366, 366, 366, 366, 377, 377, 392, 392], "R": [81, 81, 102, 102, 117, 117, 138, 138, 219, 219, 223, 223, 302, 302, 305, 305, 356, 356, 366, 366, 390, 390, 397, 397], "M": [90, 90, 93, 93, 95, 95, 107, 107, 160, 160, 200, 200, 308, 308, 336, 336, 362, 362, 367, 367, 372, 372, 408, 408], "Z": [106, 106, 117, 117, 125, 125, 146, 146, 201, 201, 206, 206, 292, 292, 307, 307, 362, 362, 367, 367, 379, 379, 411, 411]}, "dispersion_cm-1": {"(ζ, 0, 0)": {"ζ = 0": [0, 0, 0, 32, 76, 76, 110, 125, 145, 202, 202, 246, 277, 313, 323, 335, 364, 364, 366, 369, 384, 388, 394, 399], "ζ = 1/8*": [18, 19, 35, 43, 76, 79, 110, 124, 142, 198, 203, 243, 280, 313, 324, 335, 364, 364, 366, 369, 383, 389, 392, 400], "ζ = 1/4*": [36, 38, 59, 71, 75, 87, 109, 121, 134, 185, 206, 236, 288, 312, 325, 334, 363, 364, 369, 369, 381, 388, 391, 400], "ζ = 3/8*": [52, 55, 70, 72, 96, 103, 107, 117, 126, 165, 212, 228, 297, 310, 327, 333, 362, 363, 371, 372, 378, 382, 394, 400], "ζ = 1/2": [64, 64, 68, 68, 102, 102, 116, 116, 140, 140, 219, 219, 304, 304, 330, 330, 362, 362, 375, 375, 377, 377, 398, 398]}, "(ζ, ζ, 0)": {"ζ = 0": [0, 0, 0, 32, 76, 76, 110, 125, 145, 202, 202, 246, 277, 313, 323, 335, 364, 364, 366, 369, 384, 388, 394, 399], "ζ = 1/8*": [26, 29, 49, 50, 79, 79, 110, 122, 138, 197, 201, 240, 283, 312, 327, 335, 363, 364, 365, 369, 383, 384, 396, 401], "ζ = 1/4*": [53, 56, 78, 85, 87, 95, 108, 117, 122, 184, 200, 228, 295, 311, 332, 335, 362, 364, 365, 370, 376, 379, 400, 404], "ζ = 3/8*": [76, 79, 91, 93, 99, 99, 104, 111, 139, 168, 200, 213, 304, 309, 336, 336, 362, 362, 366, 369, 371, 374, 406, 407], "ζ = 1/2": [90, 90, 93, 93, 95, 95, 107, 107, 160, 160, 200, 200, 308, 308, 336, 336, 362, 362, 367, 367, 372, 372, 408, 408]}, "(0, 0, ζ)": {"ζ = 0": [0, 0, 0, 32, 76, 76, 110, 125, 145, 202, 202, 246, 277, 313, 313, 335, 364, 364, 366, 366, 369, 388, 399, 414], "ζ = 1/8*": [35, 35, 46, 71, 96, 96, 122, 126, 145, 196, 196, 240, 279, 311, 311, 333, 358, 358, 359, 375, 375, 397, 398, 412], "ζ = 1/4*": [69, 69, 72, 122, 122, 128, 130, 138, 146, 190, 190, 229, 285, 305, 305, 328, 350, 356, 356, 382, 382, 393, 406, 410], "ζ = 3/8*": [96, 96, 98, 126, 126, 126, 142, 147, 173, 199, 199, 218, 294, 296, 296, 319, 354, 359, 359, 382, 382, 383, 405, 414], "ζ = 1/2": [106, 106, 117, 117, 125, 125, 146, 146, 201, 201, 206, 206, 292, 292, 307, 307, 362, 362, 367, 367, 379, 379, 411, 411]}}, "density_of_states": {"bin_width_cm-1": 25, "percent_of_modes": [0, 1, 3, 11, 13, 7, 2, 3, 7, 3, 0, 3, 11, 3, 16, 11, 6]}, "mean_frequency_cm-1": 245, "mean_frequency_by_element_cm-1": {"Ga": 177, "P": 312}, "debye_temperature_of_the_mean_frequency_K": 469, "widest_gap_cm-1": 31, "branch_groups": [{"branches": 12, "range_cm-1": [0, 246], "kinetic_energy_percent": {"Ga": 82, "P": 18}}, {"branches": 4, "range_cm-1": [277, 336], "kinetic_energy_percent": {"P": 80, "Ga": 20}}, {"branches": 8, "range_cm-1": [348, 414], "kinetic_energy_percent": {"P": 83, "Ga": 17}}], "zero_point_energy_meV_per_atom": 45.5, "vibrational_free_energy_meV_per_atom": {"50 K": 45, "100 K": 43, "200 K": 29, "298 K": 6, "600 K": -104, "1000 K": -309}, "vibrational_entropy_J_per_K_mol_atoms": {"50 K": 2.3, "100 K": 7.7, "200 K": 18.2, "298 K": 26.4, "600 K": 42.6, "1000 K": 55.1}, "isochoric_heat_capacity_J_per_K_mol_atoms": {"50 K": 4.9, "100 K": 11.2, "200 K": 18.9, "298 K": 21.8, "600 K": 24.1, "1000 K": 24.6}, "isochoric_specific_heat_at_298_K_J_per_g_K": 0.433, "mean_on_site_force_constant_N_per_m": {"Ga": 167, "P": 196}, "rms_displacement_along_one_axis_at_298_K_Å": {"Ga": 0.088, "P": 0.084}, "rms_displacement_along_one_axis_at_0_K_Å": {"Ga": 0.043, "P": 0.047}, "rms_displacement_by_axis_at_298_K_Å": {"Ga": {"c": 0.084, "perpendicular to c": 0.091}, "P": {"c": 0.081, "perpendicular to c": 0.085}}}, "measured": ["Measured on GaP (F-43m): Debye temperature 446 K (300 K).", "Measured on GaP (zincblende, F-43m): Debye temperature 445 K.", "Measured on GaP (F-43m): heat capacity 44.2 J/(mol K) (300 K).", "Measured on GaP (F-43m): heat capacity 43.64 J/(mol K).", "Measured on GaP (F-43m): heat capacity 21.93 J/(K·mol of atoms) (298 K).", "Measured on GaP (zinc blende, F-43m): highest zone-centre phonon 367.3 cm⁻¹ (300 K, Raman scattering).", "Measured on GaP (F-43m): highest zone-centre phonon 364.8 cm⁻¹ (far-infrared ellipsometry).", "Measured on GaP (zincblende, F-43m): standard entropy 51.4 J/(mol K) (298.15 K).", "Measured on GaP (F-43m): standard entropy 53.2 J/(mol K) (298 K).", "Measured on GaP (F-43m): zone-centre LO phonon 403 cm⁻¹ (approximate, 430 nm particles with bulk-like spectrum, Raman scattering).", "Measured on GaP (F-43m): zone-centre LO phonon 403 cm⁻¹ (300 K, Raman)."], "structure": {"cell": {"a": 6.655, "c": 3.859}, "sites": [["Ga", "4f", 0.1758, 0.1758, 0], ["P", "4g", 0.1832, 0.8168, 0]], "relaxed_in": "r²SCAN", "starting_structure": "a calculated one from the Alexandria database"}, "ground_state": {"method": "r²SCAN", "program": "dft", "energy_above_hull_meV_per_atom": 91, "magnetic_order": "none"}, "notes_on_the_results": {"notes": ["The zone's boundary is listed only where a wave doubles the cell. The softest mode there has 71% of its kinetic energy on Ga and 29% on P, and moves the atoms mostly along c.", "The remaining notes are on the crystal's structure and ground state.", "The crystal lies 91 meV per atom above another structure of this formula, a measured one (COD 9008846) in space group F-43m."]}, "run_times": {"this_property": ["r²SCAN single point, 5 runs (8 atoms, 128 k-points): 7 to 16 s each on 4 vCPUs (AMD EPYC), summing to 64 s.", "r²SCAN single point, 20 runs: from 6 s (16 atoms, 64 k-points) to 26 s (32 atoms, 32 k-points) on 16 vCPUs (AMD EPYC), summing to 3.8 min.", "r²SCAN DFPT permittivity and Born charges with their ground state (8 atoms, 80 k-points, 360-point k-mesh for the density and further k-points of its own for the field's response): 63 s on 4 vCPUs (AMD EPYC).", "phonopy, phonon spectrum and thermal properties from given force constants (8 atoms): 1 s on 4 vCPUs (AMD EPYC).", "phonopy, phonon density of states from given force constants (8 atoms): 2 s on 4 vCPUs (AMD EPYC).", "phonopy, phonon dispersion from given force constants (8 atoms): 1 s on 4 vCPUs (AMD EPYC).", "Together these used 70 vCPU-minutes."]}}